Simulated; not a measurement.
{"formula": "Cs2Zn4V4O15", "space_group": "C2/c", "property": "relaxed structure and formation energy", "method": {"name": "r²SCAN", "program": "dft", "known_error": "On oxides and halides in our tests, it missed measured formation enthalpies by 0.07 eV per atom and volumes by 1% on average. Its competing phases and elements may have used any of our builds. Put on one zero, their energies agreed within 0.13 meV per atom in nine of ten, but about one magnetic run in fifty ended in another state."}, "notes": ["The hull is built from a list of measured and predicted phases of these elements, in the same method. Most of those were relaxed by a learned potential and then loosely by DFT, which in a few left the potential's cell as it was.", "In our tests the cohesive energies of 22 transition metals missed by 0.4 eV per atom on average, and a compound carries its elements' errors in proportion.", "A label such as Zn1 counts that element's sites, in the structure's order.", "The formation energy is relative to bcc Cs, hcp Zn, bcc V and O₂ molecules.", "Our list of phases has no other structure of this formula, so none was compared.", "In a chromate or an alkali metal's vanadate, the gap in r²SCAN can be too wide, as four were by 15 to 23% in our tests."], "structure": {"cell": {"a": 15.866, "b": 5.333, "c": 21, "beta": 103.03}, "sites": [["Cs", "8f", 0.1284, 0.2401, 0.1778], ["Zn", "8f", 0.0786, 0.2115, 0.9563], ["Zn", "8f", 0.1607, 0.2785, 0.3918], ["V", "8f", 0.0962, 0.23, 0.8067], ["V", "8f", 0.1298, 0.2659, 0.5433], ["O", "4e", 0, 0.6718, 0.25], ["O", "8f", 0.0436, 0.15, 0.5691], ["O", "8f", 0.093, 0.0821, 0.3205], ["O", "8f", 0.1084, 0.3885, 0.8819], ["O", "8f", 0.119, 0.4214, 0.0306], ["O", "8f", 0.1356, 0.1162, 0.4693], ["O", "8f", 0.177, 0.2959, 0.774], ["O", "8f", 0.2185, 0.2057, 0.6035]], "relaxed_in": "r²SCAN", "before_relaxation": {"source": "a measured one from the Crystallography Open Database", "space_group": "C2/c", "cell": {"a": 15.724, "b": 5.355, "c": 20.921, "beta": 102.57}, "sites": [["Cs", "8f", 0.1241, 0.244, 0.1766], ["Zn", "8f", 0.0812, 0.2103, 0.9571], ["Zn", "8f", 0.1614, 0.2795, 0.392], ["V", "8f", 0.0962, 0.2305, 0.8065], ["V", "8f", 0.1299, 0.265, 0.5444], ["O", "4e", 0, 0.6703, 0.25], ["O", "8f", 0.0426, 0.1455, 0.5686], ["O", "8f", 0.093, 0.08, 0.3207], ["O", "8f", 0.1088, 0.389, 0.8815], ["O", "8f", 0.1184, 0.4242, 0.0315], ["O", "8f", 0.1389, 0.116, 0.4705], ["O", "8f", 0.1771, 0.2959, 0.7734], ["O", "8f", 0.2166, 0.2059, 0.6061]]}}, "values": {"formation_energy_eV_per_atom": -2.288, "energy_above_hull_meV_per_atom": 0, "cohesive_energy_eV_per_atom": 5.03, "band_gap_eV": 3.59, "gap_is_direct": false, "least_direct_gap_eV": 3.6, "density_g_per_cm3": 3.73, "volume_Å3_per_atom": 17.31, "magnetic_order": "none", "dimensions_of_bonding": 3, "is_polar": false, "nearest_neighbours_Å": {"V–O": 1.62, "Zn–O": 1.9, "Cs–O": 3.03}, "neighbours": {"Cs": "10 O at 3.03 to 3.77 Å [2 more O at 4.03 to 4.13 Å]", "Zn1 and Zn2": "4 O at 1.90 to 1.97 Å [ZnO₄ tetrahedron, angles 103 to 117°]", "V1 and V2": "4 O at 1.62 to 1.79 Å [VO₄ tetrahedron, uneven bonds]", "O1": "2 V at 1.79 Å (146° apart) and 2 Cs at 3.63 Å", "O2 and O5": "1 V at 1.69 to 1.70 Å, 1 Zn at 1.91 to 1.92 Å (V–O–Zn 133 to 135°) and 1 Cs at 3.16 to 3.21 Å", "O3": "1 V at 1.69 Å, 1 Zn at 1.94 Å (V–O–Zn 129°) and 2 Cs at 3.28 and 3.62 Å", "O4 and O6": "1 V at 1.76 to 1.77 Å and 2 Zn at 1.95 to 1.97 Å", "O7": "1 V at 1.62 Å and 3 Cs (1 at 3.03, 1 at 3.18 and 1 at 3.48 Å)", "O8": "1 V at 1.70 Å, 1 Zn at 1.90 Å (V–O–Zn 134°) and 2 Cs at 3.34 and 3.77 Å"}, "shortest_distances_of_other_pairs_Å": {"Zn–V": 3.13, "Zn–Zn": 3.34, "V–V": 3.42, "Cs–V": 3.81}, "lowest_mixture_of_other_formulas": [{"formula": "CsZnVO4", "space_group": "Pna2_1", "share_of_atoms": 0.56, "formation_energy_eV_per_atom": -2.323, "structure_is_by_analogy": true}, {"formula": "Zn2V2O7", "space_group": "C2/c", "share_of_atoms": 0.44, "formation_energy_eV_per_atom": -2.244, "structure_is_from": "the Materials Project"}], "energy_above_that_mixture_meV_per_atom": 0}, "measured": ["Measured at an unlisted temperature: a = 15.724 Å, b = 5.355 Å, c = 20.921 Å and β = 102.57° (Feng et al., New Journal of Chemistry, 2023; COD 7062538). The relaxed volume is 0.7% larger. In the measured cell, the relaxed fractional coordinates put every atom within 0.07 Å of its measured place.", "Measured: volume 17.19 Å³/atom (273 K, diffraction)."], "notes_on_the_results": {"notes": ["DFT reaches this structure both by itself and after a learned potential has taken the relaxation's first steps. No distortion of lower symmetry was looked for, except any that an order of spins or orbitals brings, so the crystal may be unstable against one.", "Through its 4 O, each Zn shares corners with 2 Zn (Zn–O–Zn 117 to 122°) and 4 V. Through its 4 O, V1 shares corners with 3 Zn and 1 V (V–O–V 146°). Through its 4 O, V2 shares corners with 5 Zn. That count leaves out Cs.", "The relaxed crystal is itself among the listed phases, and the Materials Project or the COD lists a sample in its space group.", "No moments survive from a start with parallel spins.", "The band gap is indirect, from Γ to the zone-boundary point k = (0.5, 0.5, −0.5). The least direct gap lies at Γ. Here k is in the reciprocal axes of the conventional cell."]}, "run_times": {"relaxation_and_ground_state": ["The learned potential PET-OMat, first guess at the structure, which DFT may not use (50 atoms): 14 s on 4 vCPUs (AMD EPYC).", "r²SCAN single point, 3 runs (50 atoms): from 47 s (12 k-points, spin-polarised) to 1.9 min (54 k-points) on 4 vCPUs (Intel Xeon), summing to 3.5 min.", "r²SCAN relaxation, 2 runs (50 atoms, 12 k-points): 38 s (6 steps) and 47 s (7 steps) on 4 vCPUs (AMD EPYC 9R45).", "r²SCAN single point with band energies (50 atoms, 12 k-points, bands at 37 k-points): 3 s on one H100 GPU.", "r²SCAN single point with band energies (50 atoms, 12 k-points, bands at 37 k-points): 29 s on 16 vCPUs (AMD EPYC).", "Together these used 28 vCPU-minutes and 3 s of an H100."]}}